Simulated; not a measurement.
{"material": "β-AlGaO₃/β-Al₀.₅In₀.₂₅Ga₁.₂₅O₃ on β-Al₀.₅Ga₁.₅O₃(001)", "family": "junctions of β-Ga₂O₃'s alloys", "design": {"substrate": "beta-Al0.5Ga1.5O3", "face": "001", "first": "beta-AlGaO3", "second": "beta-Al0.5In0.25Ga1.25O3"}, "junction": "β-AlGaO₃/β-Al₀.₅In₀.₂₅Ga₁.₂₅O₃ on β-Al₀.₅Ga₁.₅O₃(001)", "structure": "β-gallia", "substrate": "β-Al₀.₅Ga₁.₅O₃", "face": "(001)", "method": {"program": "dft", "version": "0.2.0 for most permittivities and relaxations of superlattices", "settings": "PAW at 520 eV. Each layer is relaxed in r²SCAN as a strained bulk crystal. Its band edges are those of a dielectric-dependent hybrid, which is PBE0 with its share of exact exchange set once to the inverse of the layer's electronic permittivity in r²SCAN. r²SCAN adds the shifts from a finer k-mesh and from spin–orbit coupling. The potentials at the atoms of an r²SCAN superlattice line up the two layers, whose middles are held while the interfaces relax, and the barriers are the mean of its two interfaces'."}, "check_against_measurements": {"summary": "The barrier for electrons was compared with 10 measured junctions of β-(Al,Ga)₂O₃ on β-Ga₂O₃ (Bhuiyan et al., 2020, 2021 and 2023; Wakabayashi et al., 2018), each a valence offset from photoemission plus measured gaps, with up to 52% Al, which was rounded to eighths. Its mean error was 0.07 eV in a value and 0.12 eV in a change between two junctions, but nine of the ten come from one laboratory and are uncertain by 0.15 to 0.2 eV, and four are on (100), which isn't offered here since its calculated value depends by up to 0.2 eV on where the alloy's cell is cut. The barrier for holes, on which the type of alignment rests, failed its check, and the face's effect, alloys with In or more Al, other substrates and the gaps are unchecked.", "properties": {"barrier for electrons": {"bar": "met", "least_change_taken_as_resolved": "0.2 eV"}}, "failed": {"barrier for holes": "an error in a change of 0.133 eV, against a bar of 0.06 and 0.125 for predicting no change"}}, "warnings": "An alloy is one small ordered cell, the interfaces are undoped, and the atoms don't vibrate. Whether a layer could be grown, or would relax its strain, separate or take another structure, is untested.", "definitions": "The barrier for electrons is the second layer's conduction edge less the first's, and that for holes is the first's valence edge less the second's. Of the four methods, the last is the result, and the only one that the check against measurements speaks of. The substrate only sets the lattice in the plane. Strain is positive under tension, against a lattice that in an alloy is interpolated linearly between calculated ones.", "barriers_from_the_first_layer_into_the_second_eV": {"r²SCAN": {"electrons": -0.67, "holes": -0.03}, "HSE06": {"electrons": -0.671, "holes": -0.053}, "dielectric-dependent hybrid": {"electrons": -0.755, "holes": -0.194}, "that hybrid with spin–orbit coupling": {"electrons": -0.755, "holes": -0.194}}, "calculated_alignment": "straddling (type I)", "layers": [{"material": "β-AlGaO₃", "is_an_ordered_model_of_an_alloy": true, "strains_along_the_cell_vectors_in_the_plane_percent": [0.92, 1.11], "principal_strains_in_the_plane_percent": [0.92, 1.11], "strain_along_the_growth_percent": -0.72, "mean_bonds_A": {"Al–O": 1.942, "Ga–O in tetrahedra": 1.848}, "electronic_permittivity_r2scan": 3.35, "share_of_exact_exchange": 0.298, "orbitals_of_the_edges_r2scan": {"valence": {"O 2p": 0.981, "Ga 4p": 0.008}, "conduction": {"O 2s": 0.308, "O 2p": 0.056, "Al 3s": 0.203, "Ga 4s": 0.427}}, "gap_eV": {"r²SCAN": 3.829, "HSE06": 4.957, "dielectric-dependent hybrid": 6.19, "that hybrid with spin–orbit coupling": 6.19}, "structure_before_relaxing_A": {"symbols": ["O", "O", "O", "O", "O", "O", "O", "O", "O", "O", "O", "O", "Al", "Al", "Al", "Al", "Ga", "Ga", "Ga", "Ga"], "cell": [[12.142, 0.0, 0.0], [0.0, 3.007, 0.0], [-1.367152, 0.0, 5.51244]], "positions": [[1.853043, 0.0, 0.606368], [7.924043, 1.5035, 0.606368], [5.671074, 0.0, 1.416697], [11.742074, 1.5035, 1.416697], [9.443988, 0.0, 2.408936], [3.372988, 1.5035, 2.408936], [1.330859, 0.0, 3.103504], [7.401859, 1.5035, 3.103504], [5.103774, 0.0, 4.095743], [-0.967226, 1.5035, 4.095743], [8.921804, 0.0, 4.906072], [2.850804, 1.5035, 4.906072], [7.584434, 0.0, 1.730906], [1.513434, 1.5035, 1.730906], [3.190413, 0.0, 3.781534], [9.261413, 1.5035, 3.781534], [10.768954, 0.0, 1.13005], [4.697954, 1.5035, 1.13005], [0.005894, 0.0, 4.38239], [6.076894, 1.5035, 4.38239]]}, "structure_after_relaxing_A": {"symbols": ["O", "O", "O", "O", "O", "O", "O", "O", "O", "O", "O", "O", "Al", "Al", "Al", "Al", "Ga", "Ga", "Ga", "Ga"], "cell": [[12.142, 0.0, 0.0], [0.0, 3.007, 0.0], [-1.426194, 0.0, 5.506162]], "positions": [[1.802434, -0.0, 0.639335], [7.873434, 1.5035, 0.639335], [5.72073, -0.0, 1.439487], [11.79173, 1.5035, 1.439487], [9.381802, -0.0, 2.402806], [3.310802, 1.5035, 2.402806], [1.334004, -0.0, 3.103356], [7.405004, 1.5035, 3.103356], [4.995076, 0.0, 4.066675], [-1.075924, 1.5035, 4.066675], [8.913373, 0.0, 4.866827], [2.842373, 1.5035, 4.866827], [7.564483, -0.0, 1.743895], [1.493483, 1.5035, 1.743895], [3.151324, -0.0, 3.762267], [9.222324, 1.5035, 3.762267], [10.769664, -0.0, 1.139996], [4.698664, 1.5035, 1.139996], [-0.053858, -0.0, 4.366166], [6.017142, 1.5035, 4.366166]]}}, {"material": "β-Al₀.₅In₀.₂₅Ga₁.₂₅O₃", "is_an_ordered_model_of_an_alloy": true, "strains_along_the_cell_vectors_in_the_plane_percent": [-1.48, -1.54], "principal_strains_in_the_plane_percent": [-1.54, -1.48], "strain_along_the_growth_percent": 1.18, "mean_bonds_A": {"In–O": 2.126, "Al–O": 1.944, "Ga–O": 1.985, "Ga–O in tetrahedra": 1.84}, "electronic_permittivity_r2scan": 3.59, "share_of_exact_exchange": 0.278, "orbitals_of_the_edges_r2scan": {"valence": {"O 2p": 0.981, "Ga 3d": 0.009}, "conduction": {"O 2s": 0.296, "O 2p": 0.067, "In 5s": 0.139, "Al 3s": 0.074, "Ga 4s": 0.407, "Ga 4p": 0.011}}, "gap_eV": {"r²SCAN": 3.129, "HSE06": 4.232, "dielectric-dependent hybrid": 5.24, "that hybrid with spin–orbit coupling": 5.241}, "structure_before_relaxing_A": {"symbols": ["O", "O", "O", "O", "O", "O", "O", "O", "O", "O", "O", "O", "In", "Al", "Ga", "Al", "Ga", "Ga", "Ga", "Ga"], "cell": [[12.142, 0.0, 0.0], [0.0, 3.007, 0.0], [-1.358128, 0.0, 5.707893]], "positions": [[1.854036, 0.0, 0.627868], [7.925036, 1.5035, 0.627868], [5.673393, 0.0, 1.466928], [11.744393, 1.5035, 1.466928], [9.447932, 0.0, 2.494349], [3.376932, 1.5035, 2.494349], [1.33594, 0.0, 3.213544], [7.40694, 1.5035, 3.213544], [5.110479, 0.0, 4.240964], [-0.960521, 1.5035, 4.240964], [8.929836, 0.0, 5.080025], [2.858836, 1.5035, 5.080025], [7.587268, 0.0, 1.792278], [1.516268, 1.5035, 1.792278], [3.196604, 0.0, 3.915615], [9.267604, 1.5035, 3.915615], [10.770804, 0.0, 1.170118], [4.699804, 1.5035, 1.170118], [0.013069, 0.0, 4.537775], [6.084069, 1.5035, 4.537775]]}, "structure_after_relaxing_A": {"symbols": ["O", "O", "O", "O", "O", "O", "O", "O", "O", "O", "O", "O", "In", "Al", "Ga", "Al", "Ga", "Ga", "Ga", "Ga"], "cell": [[12.142, 0.0, 0.0], [0.0, 3.007, 0.0], [-1.354238, 0.0, 5.722958]], "positions": [[1.844298, -0.0, 0.686565], [8.043762, 1.5035, 0.500243], [5.506843, 0.0, 1.364925], [11.814829, 1.5035, 1.481951], [9.598016, -0.0, 2.636635], [3.27233, 1.5035, 2.456215], [1.28529, 0.0, 3.163143], [7.513602, 1.5035, 3.392288], [5.066543, 0.0, 4.185103], [-0.928809, 1.5035, 4.313452], [9.084016, 0.0, 5.11512], [2.762469, 1.5035, 5.007783], [7.565455, -0.0, 1.846213], [1.463602, 1.5035, 1.817337], [3.152154, 0.0, 3.843001], [9.392217, 1.5035, 4.010981], [10.808157, -0.0, 1.198875], [4.503332, 1.5035, 1.069958], [0.068639, -0.0, 4.605107], [6.06087, 1.5035, 4.534687]]}}], "superlattice": {"thicknesses_A": {"β-Al₀.₅In₀.₂₅Ga₁.₂₅O₃": 14.3, "β-AlGaO₃": 13.8}, "atoms_held": [1, 4, 7, 10, 13, 16, 19, 21, 23, 25, 26, 28, 31, 34, 37, 39, 41, 44, 46, 48, 51, 53, 54, 56, 58, 60, 63, 66, 69, 72, 75, 78, 80, 82, 85, 88, 91, 93, 95, 98], "structure_before_relaxing_A": {"symbols": ["O", "O", "O", "O", "O", "O", "O", "O", "O", "O", "O", "O", "O", "O", "O", "O", "O", "O", "O", "O", "O", "O", "O", "O", "O", "O", "O", "O", "O", "O", "In", "In", "In", "Al", "Al", "Al", "Ga", "Ga", "Al", "Al", "Ga", "Ga", "Ga", "Ga", "Ga", "Ga", "Ga", "Ga", "Ga", "Ga", "O", "O", "O", "O", "O", "O", "O", "O", "O", "O", "O", "O", "O", "O", "O", "O", "O", "O", "O", "O", "O", "O", "O", "O", "O", "O", "O", "O", "O", "O", "Al", "Al", "Al", "Al", "Al", "Al", "Al", "Al", "Al", "Al", "Ga", "Ga", "Ga", "Ga", "Ga", "Ga", "Ga", "Ga", "Ga", "Ga"], "cell": [[12.142, 0.0, 0.0], [0.0, 3.007, 0.0], [5.19092, 0.0, 28.0728]], "positions": [[1.844298, 0.0, 0.686565], [12.63206, 0.0, 6.409523], [11.277822, 0.0, 12.132481], [8.043762, 1.5035, 0.500243], [6.689524, 1.5035, 6.223201], [5.335286, 1.5035, 11.946159], [5.506843, 0.0, 1.364925], [4.152605, 0.0, 7.087883], [2.798367, 0.0, 12.810841], [11.814829, 1.5035, 1.481951], [10.460591, 1.5035, 7.204909], [9.106353, 1.5035, 12.927867], [9.598016, 0.0, 2.636635], [8.243778, 0.0, 8.359593], [6.88954, 0.0, 14.082551], [3.27233, 1.5035, 2.456215], [1.918092, 1.5035, 8.179173], [12.705854, 1.5035, 13.902131], [1.28529, 0.0, 3.163143], [12.073052, 0.0, 8.886101], [7.513602, 1.5035, 3.392288], [6.159364, 1.5035, 9.115246], [5.066543, 0.0, 4.185103], [3.712305, 0.0, 9.908061], [11.213191, 1.5035, 4.313452], [9.858953, 1.5035, 10.03641], [9.084016, 0.0, 5.11512], [7.729778, 0.0, 10.838078], [2.762469, 1.5035, 5.007783], [13.550231, 1.5035, 10.730741], [7.565455, 0.0, 1.846213], [6.211217, 0.0, 7.569171], [4.856979, 0.0, 13.292129], [1.463602, 1.5035, 1.817337], [12.251364, 1.5035, 7.540295], [10.897126, 1.5035, 13.263253], [3.152154, 0.0, 3.843001], [1.797916, 0.0, 9.565959], [9.392217, 1.5035, 4.010981], [8.037979, 1.5035, 9.733939], [10.808157, 0.0, 1.198875], [9.453919, 0.0, 6.921833], [8.099681, 0.0, 12.644791], [4.503332, 1.5035, 1.069958], [3.149094, 1.5035, 6.792916], [13.936856, 1.5035, 12.515874], [12.210639, 0.0, 4.605107], [10.856401, 0.0, 10.328065], [6.06087, 1.5035, 4.534687], [4.706632, 1.5035, 10.257645], [9.845742, 0.0, 17.699811], [8.419548, 0.0, 23.205973], [3.774742, 1.5035, 17.699811], [14.490548, 1.5035, 23.205973], [13.764038, 0.0, 18.499963], [12.337844, 0.0, 24.006125], [7.693038, 1.5035, 18.499963], [6.266844, 1.5035, 24.006125], [5.28311, 0.0, 19.463282], [15.998916, 0.0, 24.969444], [11.35411, 1.5035, 19.463282], [9.927916, 1.5035, 24.969444], [10.803506, 0.0, 14.65767], [9.377312, 0.0, 20.163832], [7.951118, 0.0, 25.669994], [4.732506, 1.5035, 14.65767], [15.448312, 1.5035, 20.163832], [14.022118, 1.5035, 25.669994], [14.464578, 0.0, 15.620989], [13.038384, 0.0, 21.127151], [11.61219, 0.0, 26.633313], [8.393578, 1.5035, 15.620989], [6.967384, 1.5035, 21.127151], [5.54119, 1.5035, 26.633313], [6.240875, 0.0, 16.421141], [4.814681, 0.0, 21.927303], [15.530487, 0.0, 27.433465], [12.311875, 1.5035, 16.421141], [10.885681, 1.5035, 21.927303], [9.459487, 1.5035, 27.433465], [15.607791, 0.0, 18.804371], [14.181597, 0.0, 24.310533], [9.536791, 1.5035, 18.804371], [8.110597, 1.5035, 24.310533], [12.620826, 0.0, 15.316581], [11.194632, 0.0, 20.822743], [9.768438, 0.0, 26.328905], [6.549826, 1.5035, 15.316581], [5.123632, 1.5035, 20.822743], [15.839438, 1.5035, 26.328905], [6.670972, 0.0, 18.200472], [5.244778, 0.0, 23.706634], [12.741972, 1.5035, 18.200472], [11.315778, 1.5035, 23.706634], [9.415644, 0.0, 15.92048], [7.98945, 0.0, 21.426642], [6.563256, 0.0, 26.932804], [3.344644, 1.5035, 15.92048], [14.06045, 1.5035, 21.426642], [12.634256, 1.5035, 26.932804]]}, "structure_after_relaxing_A": {"symbols": ["O", "O", "O", "O", "O", "O", "O", "O", "O", "O", "O", "O", "O", "O", "O", "O", "O", "O", "O", "O", "O", "O", "O", "O", "O", "O", "O", "O", "O", "O", "In", "In", "In", "Al", "Al", "Al", "Ga", "Ga", "Al", "Al", "Ga", "Ga", "Ga", "Ga", "Ga", "Ga", "Ga", "Ga", "Ga", "Ga", "O", "O", "O", "O", "O", "O", "O", "O", "O", "O", "O", "O", "O", "O", "O", "O", "O", "O", "O", "O", "O", "O", "O", "O", "O", "O", "O", "O", "O", "O", "Al", "Al", "Al", "Al", "Al", "Al", "Al", "Al", "Al", "Al", "Ga", "Ga", "Ga", "Ga", "Ga", "Ga", "Ga", "Ga", "Ga", "Ga"], "cell": [[12.142, 0.0, 0.0], [0.0, 3.007, 0.0], [5.19092, 0.0, 28.0728]], "positions": [[1.829213, -0.0, 0.698548], [12.63206, 0.0, 6.409523], [11.298518, 0.0, 12.130417], [8.066077, 1.5035, 0.483835], [6.689524, 1.5035, 6.223201], [5.323387, 1.5035, 11.927534], [5.511852, -0.0, 1.439901], [4.152605, 0.0, 7.087883], [2.757253, 0.0, 12.770885], [11.809373, 1.5035, 1.475003], [10.460591, 1.5035, 7.204909], [9.126001, 1.5035, 12.929144], [9.599477, -0.0, 2.642591], [8.243778, 0.0, 8.359593], [6.846264, 0.0, 14.007307], [3.266019, 1.5035, 2.462736], [1.918092, 1.5035, 8.179173], [12.706243, 1.5035, 13.939561], [1.281195, -0.0, 3.166411], [12.073052, 0.0, 8.886101], [7.514768, 1.5035, 3.389506], [6.159364, 1.5035, 9.115246], [5.059595, -0.0, 4.211409], [3.712305, 0.0, 9.908061], [11.212122, 1.5035, 4.31469], [9.858953, 1.5035, 10.03641], [9.084016, 0.0, 5.11512], [7.733303, 0.0, 10.831719], [2.762469, 1.5035, 5.007783], [13.529042, 1.5035, 10.721593], [7.578132, 0.0, 1.829581], [6.211217, 0.0, 7.569171], [4.799273, 0.0, 13.249126], [1.4581, 1.5035, 1.830364], [12.251364, 1.5035, 7.540295], [10.924445, 1.5035, 13.260602], [3.154432, -0.0, 3.846502], [1.797916, 0.0, 9.565959], [9.38685, 1.5035, 4.011565], [8.037979, 1.5035, 9.733939], [10.798871, -0.0, 1.204089], [9.453919, 0.0, 6.921833], [8.108464, 0.0, 12.625882], [4.526796, 1.5035, 1.101475], [3.149094, 1.5035, 6.792916], [13.892505, 1.5035, 12.511495], [12.210639, 0.0, 4.605107], [10.861005, 0.0, 10.321939], [6.06087, 1.5035, 4.534687], [4.702011, 1.5035, 10.241639], [9.866025, 0.0, 17.709802], [8.419548, 0.0, 23.205973], [3.757658, 1.5035, 17.707612], [14.490548, 1.5035, 23.205973], [13.764038, 0.0, 18.499963], [12.341249, -0.0, 24.020685], [7.693038, 1.5035, 18.499963], [6.262303, 1.5035, 23.993611], [5.28311, 0.0, 19.463282], [16.014148, -0.0, 24.985891], [11.35411, 1.5035, 19.463282], [9.92162, 1.5035, 24.957377], [10.777397, 0.0, 14.621362], [9.377312, 0.0, 20.163832], [7.932994, 0.0, 25.655765], [4.738256, 1.5035, 14.796963], [15.448312, 1.5035, 20.163832], [14.042367, 1.5035, 25.657699], [14.442506, 0.0, 15.559866], [13.038384, 0.0, 21.127151], [11.576274, -0.0, 26.640063], [8.44473, 1.5035, 15.648032], [6.967384, 1.5035, 21.127151], [5.576699, 1.5035, 26.655965], [6.293177, 0.0, 16.437429], [4.814681, 0.0, 21.927303], [15.589706, -0.0, 27.473242], [12.308657, 1.5035, 16.405754], [10.885681, 1.5035, 21.927303], [9.389504, 1.5035, 27.387609], [15.607791, 0.0, 18.804371], [14.203715, 0.0, 24.315407], [9.536791, 1.5035, 18.804371], [8.093508, 1.5035, 24.30826], [12.586841, 0.0, 15.28007], [11.194632, 0.0, 20.822743], [9.738393, 0.0, 26.299695], [6.622461, 1.5035, 15.350103], [5.123632, 1.5035, 20.822743], [15.867766, 1.5035, 26.371566], [6.678829, -0.0, 18.215757], [5.244778, 0.0, 23.706634], [12.732737, 1.5035, 18.195333], [11.315778, 1.5035, 23.706634], [9.443478, 0.0, 15.929682], [7.98945, 0.0, 21.426642], [6.5872, -0.0, 26.981574], [3.283327, 1.5035, 15.9545], [14.06045, 1.5035, 21.426642], [12.620239, 1.5035, 26.858512]]}}, "run_times": ["r²SCAN relaxation of a strained layer in the DFT code (20 atoms): 17 s on 16 vCPUs (AMD EPYC).", "r²SCAN bands and permittivity of a strained layer in the DFT code (20 atoms): 437 s on 16 vCPUs (Intel Xeon).", "r²SCAN, HSE06, dielectric-dependent hybrid and spin–orbit levels of a strained layer in the DFT code (20 atoms): 44 s on 16 vCPUs (AMD EPYC).", "r²SCAN relaxation of a strained layer in the DFT code (20 atoms): 58 s on 16 vCPUs (Intel Xeon).", "r²SCAN bands and permittivity of a strained layer in the DFT code (20 atoms): 138 s on 16 vCPUs (AMD EPYC).", "r²SCAN, HSE06, dielectric-dependent hybrid and spin–orbit levels of a strained layer in the DFT code (20 atoms): 73 s on 16 vCPUs (AMD EPYC).", "r²SCAN relaxation of the superlattice (100 atoms): 70 s on 16 vCPUs (AMD EPYC)."]}